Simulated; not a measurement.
{"formula": "KLiMnN2", "space_group": "C2/m", "property": "band gap", "method": {"name": "HSE06, without phonons or spin–orbit coupling", "program": "dft", "known_error": "In our tests HSE06 left no gap in two magnets that are measured to have one of about 1 eV or more."}, "notes": ["The calculation keeps the crystal's symmetry, so it could miss a gap that needs orbitals or charges to order, or atoms to pair.", "The remaining notes are on the crystal's structure and ground state.", "r²SCAN can give a metal moments that are too large, or that the real one lacks, and can choose the wrong order."], "caution": "The crystal's structure or ground state is in some doubt; see the notes after the results.", "structure": {"cell": {"a": 10.846, "b": 3.301, "c": 7.569, "beta": 100.84}, "sites": [["K", "4i", 0.1479, 0, 0.1401], ["Li", "4i", 0.1909, 0, 0.5495], ["Mn", "4i", 0.4461, 0, 0.3391], ["N", "4i", 0.1002, 0, 0.7644], ["N", "4i", 0.3858, 0, 0.5555]], "relaxed_in": "r²SCAN", "starting_structure": "a calculated one from the Alexandria database"}, "values": {"band_gap_eV": 0.0}, "ground_state": {"method": "r²SCAN", "program": "dft", "energy_above_hull_meV_per_atom": 34, "band_gap_eV": 0.0, "magnetic_order": "antiferromagnetic"}, "notes_on_the_results": {"notes": ["The remaining notes are on the crystal's structure and ground state.", "Without a U, r²SCAN may turn an insulating nitride with moments into a metal: in our tests HSE06 opened a gap of over 0.3 eV in 12 of 40 such metals."]}, "run_times": {"this_property": ["HSE06 single point with band energies, 2 runs (10 atoms, 128 k-points, bands at 5 k-points, spin-polarised): 6.2 to 11 min each on 16 vCPUs.", "PBEsol+U single point, 5 runs (10 atoms, 25 k-points, spin-polarised): 9 to 14 s each on 4 vCPUs (Intel Xeon), summing to 56 s.", "PBEsol+U search for the lowest filling of the orbitals (10 atoms, 25 k-points, spin-polarised, light settings): 25 s on 4 vCPUs (Intel Xeon).", "Together these used 4.8 vCPU-hours."]}}